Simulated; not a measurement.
{"formula": "HfCl4", "space_group": "C2/c", "property": "refractive index and optical absorption", "method": {"name": "r²SCAN+rVV10 by independent particles, moved to HSE06's gap, without excitons, local fields, phonons or spin–orbit coupling", "program": "dft", "known_error": "In our tests on 54 crystals with direct gaps over 1.2 eV, it missed the refractive index measured below the gap by 3% on average, while Abbe numbers were about a quarter too high, and absorption near the edge was often only half the measured."}, "notes": ["Local fields would lower the index and the absorption most for light polarised perpendicular to its chains.", "The onsets rest on HSE06's gap, which is too narrow in such halides, and leave out excitons, which lower a real edge and so take back part of that error. In our tests on five, that gap lay from 1.5 eV under the measured edge of absorption to 0.3 above it.", "Coordinates of k are in the reciprocal axes of the conventional cell.", "The remaining notes are on the crystal's structure and ground state.", "The gap of a halide in r²SCAN+rVV10 is typically 25 to 35% too narrow, by our tests."], "values": {"refractive_index_at_long_wavelengths": 1.87, "electronic_permittivity": 3.5, "refractive_index_at_589_nm": 1.91, "refractive_index_at_589_nm_by_polarisation": {"nearly perpendicular to the ab plane": 1.87, "along b": 1.9, "at 6° from a": 1.96}, "birefringence_at_long_wavelengths": 0.077, "birefringence_at_589_nm": 0.087, "abbe_number": 30, "onset_of_direct_absorption_at_1_per_μm_eV": 5.35, "onset_above_band_gap_eV": 0.29, "onset_of_direct_absorption_at_10_per_μm_eV": 5.53, "direct_absorption_at_589_nm_per_μm": 0, "efficiency_of_an_ideal_solar_cell_0.5_μm_thick_by_direct_absorption_percent": 0.0}, "structure": {"cell": {"a": 7.139, "b": 14.648, "c": 6.161, "beta": 123.63}, "sites": [["Hf", "4e", 0, 0.0822, 0.25], ["Cl", "8f", 0.2303, 0.0545, 0.7264], ["Cl", "8f", 0.2519, 0.1826, 0.2562]], "relaxed_in": "r²SCAN+rVV10", "starting_structure": "a calculated one from the Alexandria database"}, "ground_state": {"method": "r²SCAN+rVV10", "program": "dft", "energy_above_hull_meV_per_atom": 0, "magnetic_order": "none"}, "notes_on_the_results": {"notes": ["Every transition is moved up by 0.89 eV, which makes the least direct gap 5.14 eV, as in HSE06. The band gap in HSE06 is 5.06 eV, and without phonons nothing is absorbed between the two.", "The transition across r²SCAN+rVV10's least direct gap, at a point near k = (0, 1, 0.44), is weak: its Kane energy 2|p|²/m is 0.03 eV, as a mean over polarisations. That is summed over the 2 transitions within about 0.03 eV of the lowest. The first transition at that point whose mean Kane energy is 1 eV or more lies 0.57 eV higher.", "The polarisations' onsets lie close together: their spread, from where one reaches 1 per μm to where all do, is 0.06 eV.", "Up to 12 eV, the mean ε₂, smoothed by 0.1 eV, has peaks of 6.1 at 6.3 eV, 4.5 at 9.2 eV and 4.0 at 10.9 eV."]}, "run_times": {"this_property": ["HSE06 single point with band energies (10 atoms, 3×3×3 k-mesh, bands at 7 k-points): 13 s on 16 vCPUs (Intel Xeon).", "r²SCAN+rVV10 single point with independent-particle optics (10 atoms, 60 k-points, 30-point k-mesh for the optics, 113 bands, k·p interpolation between the k-points): 83 s on 4 vCPUs (Intel Xeon).", "r²SCAN+rVV10 single point with independent-particle optics (10 atoms, 60 k-points, 1 k-point for the optics, 35 empty bands): 53 s on 4 vCPUs (Intel Xeon).", "Together these used 13 vCPU-minutes."]}}